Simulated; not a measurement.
{"formula": "ScTa2O6", "space_group": "P321", "property": "orbital make-up of the electronic states", "method": {"name": "r²SCAN, with Löwdin's projections of the states", "program": "our DFT code", "known_error": "In our tests on 61 crystals, our DFT code and VASP agreed within 0.05 eV on a centre and 1 point on a share nine times in ten, but another choice of orbitals often changes a share by 10 to 60% of itself, and typically moves a centre by 0.1 eV, or by 0.3 for an early metal's d and 0.7 for a metal's p."}, "notes": ["Our DFT code projects the states on free atoms' orbitals, made orthogonal by Löwdin's method, and our own script averages over energy, so counts and shares are approximate.", "A shell's centre is the mean energy of the middle 80% of its filled states, over all its element's atoms, and its marks are the means around their 10% and 90% points. Its count includes its share of the bonds, so a formally empty shell has one too.", "What a shell has below the lowest energy that is counted, as in the 2s bands of N, O and F, is left out, so its count can be short.", "Energies are from the Fermi level, and states are counted down to −12 eV. A shell may have gaps between its marks, so its centre is a mean and needn't be a level. Weight in a distant band can pull a mark far out, and the centre too.", "Densities of states are of both spins, and are converged to about 5%, except beside narrow peaks and in dips. Those at the Fermi level are averaged over about 0.1 eV, so beside a steep edge they take in its tail.", "The rest of the states lies in shells that aren't named, such as most elements' outer s, or in no orbital, as between the atoms. Most metals' empty p shells aren't projected on, so their neighbours' counts and shares take in part of that weight.", "The d shell of Sc is wide enough to take in part of the neighbours' states, so its weight in the filled states and at the Fermi level can be too high.", "These states are calculated without spin–orbit coupling, which would split Ta 5d.", "The remaining notes are on the crystal's structure and ground state.", "Without a U, r²SCAN can turn an insulating oxide or halide with moments into a metal.", "r²SCAN can give a metal moments that are too large, or that the real one lacks, and can choose the wrong order."], "values": {"filled_shells": {"Sc 3d": {"electrons_per_atom": 1.2, "centre_eV": -6.55, "lower_mark_eV": -8.6, "upper_mark_eV": -2.4}, "Ta 5d": {"electrons_per_atom": 2.5, "centre_eV": -6.85, "lower_mark_eV": -8.9, "upper_mark_eV": -0.8}, "O 2p": {"electrons_per_atom": 4.9, "centre_eV": -6.37, "lower_mark_eV": -8.6, "upper_mark_eV": -4.6}}, "states_at_the_fermi_level_per_eV_per_atom": 0.33, "mean_states_per_eV_per_atom_in_ranges_from_the_fermi_level": {"−1.5 to 0 eV": 0.074, "−0.3 to 0 eV": 0.31, "0 to 0.3 eV": 0.42, "0 to 1.5 eV": 0.57}, "shares_at_the_fermi_level_percent": {"Ta 5d": 73, "Sc 3d": 13, "O 2p": 11, "the rest": 3}, "states_at_the_fermi_level_per_eV_per_atom_of_its_element": {"Sc 3d": 0.39, "Ta 5d": 1.09, "O 2p": 0.055}}, "structure": {"cell": {"a": 8.858, "c": 4.58}, "sites": [["Sc", "1a", 0, 0, 0], ["Sc", "2d", "1/3", "2/3", 0.4942], ["Ta", "3e", 0.6423, 0, 0], ["Ta", "3f", 0.3097, 0, 0.5], ["O", "6g", 0.1006, 0.5382, 0.743], ["O", "6g", 0.1099, 0.8752, 0.7661], ["O", "6g", 0.2066, 0.7778, 0.2619]], "relaxed_in": "r²SCAN", "starting_structure": "a calculated one from the Alexandria database"}, "ground_state": {"method": "r²SCAN", "program": "our DFT code", "energy_above_hull_meV_per_atom": 101, "magnetic_order": "ferromagnetic"}, "notes_on_the_results": {"notes": ["Within 1.5 eV of the Fermi level the density of states, per eV and atom and averaged over about 0.1 eV, is highest (0.70) at +0.50 eV. Unaveraged, it is under 0.002, as in a gap or a very light band, from about −4.13 to −0.53 eV.", "The remaining notes are on the crystal's structure and ground state.", "The ground state's Fermi level lies about 0.5 eV above a gap of about 3.6 eV, with 3 electrons between them for every 27 atoms."]}, "run_times": {"this_property": ["Our DFT code, r²SCAN single point with density of states (27 atoms, 200 k-points, 1,134-point k-mesh for the density of states, spin-polarised): 3.2 min on 16 vCPUs (AMD EPYC)."]}}